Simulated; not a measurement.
{"material": "amorphous Hf₀.₆Si₀.₄O₁.₂₂N₀.₅₂ on monolayer WSe₂", "family": "amorphous insulators on monolayer channels", "design": {"channel": "WSe2", "host": "Hf", "guest": "Si", "share": 0.4, "nitrogen": 0.3}, "what": "one periodic stack of amorphous Hf₀.₆Si₀.₄O₁.₂₂N₀.₅₂ and monolayer WSe₂, with two interfaces", "formula": "Hf29W12H8N26O61Se24Si19", "method": "A stack is periodic, with one perfect trigonal prismatic sheet of 12 formula units between the two faces of a film of the insulator. The film was melted and quenched alone by the learned potential PET-MAD, with every mass set to 25 u, and four hydrogens on each face, which extra anions balance (two H₂O in an oxide). Restraints kept it within 21 Å, the anions apart, and each hydrogen on an anion near its face. That potential, with D3's dispersion, laid the sheet on the film and set the stack's height. Then r²SCAN+rVV10 relaxed its atoms for up to about eight steps at Γ, and r²SCAN at one other k-point lined up the sheet and the film's middle by the potentials at their atoms. The insulator's edges are medians over 6 cells of the glass alone, which PET-MAD quenched and r²SCAN relaxed. They are from PBE0 with 1/ε∞ of exact exchange, in one snapshot of PET-MAD's zero-point and 300 K vibrations. The sheet is cut from the 2H crystal, as r²SCAN+rVV10 relaxes that. Its edges are the free sheet's in HSE06, each moved as spin–orbit coupling moves r²SCAN's. The code is our DFT code, but for the crystal, the spin–orbit shifts and the glass's ε∞, which are VASP's.", "check_against_measurements": {"summary": "This method failed its check, against 20 barriers for holes by photoemission on MoS₂ and WS₂ of one or more layers. A change of insulator was 1.31 eV off (root mean square), where 0.5 was allowed and predicting no change gives 1.28. The values were 1.0 eV off, and the worst, one each of TiO₂ and ZnO, 2.5 eV. Three changes of channel on silica were 0.95 eV off, against 0.57. Six conduction edges by internal photoemission were from 0.4 eV too low to 1.4 eV too high. These figures are from before hydrogen was tethered to the anions in the melt. The channel's gap, which the barrier for electrons subtracts, is unchecked, as are the density, the permittivity and the bonds.", "properties": {}}, "caveats": ["The barriers rest on the dipoles of the film's faces, which the potential and the assumed amount of hydrogen set, and the standard errors leave that out. The potential feels no long-range field, and nothing keeps a film unpolarised. So a stack's barriers are for the film's middle, between faces whose own can differ by 2 eV. An insulator that is grown on a sheet may meet it quite differently, and its screening of the sheet's gap isn't included.", "A stack has a gap if r²SCAN gives it over 0.3 eV at its one k-point. The others are averaged in, and the mean is unsound if they are the majority.", "By our own rule, a cell is partly crystallised if its cations' strongest Bragg peak is over half a perfect crystal's. Glassy ones have 0.15 to 0.4 of it, and some lie between.", "The hybrid's gaps of these glasses can miss those of real films by about 2 eV either way. Silica's is 9.9 eV against a measured 8.9 (Afanas'ev and Stesmans, 2000).", "The quick quench leaves defects in some films, such as molecules of water, or silicon with under four anions."], "this_stack": {"electron_barrier_ev": 1.739, "hole_barrier_ev": 1.641, "r2scan_gap_at_one_k_point_ev": 2.267}, "mean_of_all_stacks": {"electron_barrier_ev": 1.407, "hole_barrier_ev": 1.985, "percent_with_a_gap": 100.0}, "partly_crystallised": false, "strongest_bragg_peak_of_the_cations": 0.254, "closest_pair_across_without_hydrogen": {"atoms": "Se–O", "angstrom": 2.83}, "hydrogens_on_no_anion": 0, "quench_ps": 14.4, "structure_from_learned_potential": {"lattice_angstrom": [[11.424, 0.0, 0.0], [-5.712, 9.894, 0.0], [0.0, 0.0, 26.245]], "sites_fractional": [["W", 0.1484, 0.6937, 0.0515], ["Se", 0.8142, 0.3609, 0.9878], ["Se", 0.8147, 0.3603, 0.1149], ["W", 0.3163, 0.0276, 0.051], ["Se", 0.9818, 0.6938, 0.9881], ["Se", 0.9821, 0.6943, 0.1149], ["W", 0.1493, 0.1949, 0.0498], ["Se", 0.8147, 0.8598, 0.9886], ["Se", 0.8156, 0.8609, 0.115], ["W", 0.3149, 0.5294, 0.0491], ["Se", 0.9801, 0.1955, 0.9889], ["Se", 0.9831, 0.1951, 0.1139], ["W", 0.4819, 0.8606, 0.0515], ["Se", 0.1469, 0.5284, 0.9867], ["Se", 0.1496, 0.5275, 0.1143], ["W", 0.482, 0.3612, 0.05], ["Se", 0.1491, 0.0259, 0.9877], ["Se", 0.1498, 0.0296, 0.1135], ["W", 0.6481, 0.6939, 0.0515], ["Se", 0.3158, 0.3611, 0.9858], ["Se", 0.3143, 0.3638, 0.111], ["W", 0.8138, 0.0266, 0.0517], ["Se", 0.4839, 0.6961, 0.987], ["Se", 0.4804, 0.6929, 0.1143], ["W", 0.6483, 0.1938, 0.0514], ["Se", 0.3154, 0.86, 0.988], ["Se", 0.3154, 0.8613, 0.1151], ["W", 0.8151, 0.5273, 0.0516], ["Se", 0.4826, 0.1933, 0.9874], ["Se", 0.4813, 0.1952, 0.1141], ["W", 0.9818, 0.8604, 0.0514], ["Se", 0.6499, 0.5285, 0.9876], ["Se", 0.6468, 0.5261, 0.1146], ["W", 0.9816, 0.3628, 0.0512], ["Se", 0.6484, 0.027, 0.988], ["Se", 0.6481, 0.0273, 0.115], ["O", 0.7039, 0.4369, 0.416], ["O", 0.0621, 0.1064, 0.2261], ["Hf", 0.1712, 0.0987, 0.7068], ["Hf", 0.3576, 0.3002, 0.8105], ["O", 0.9584, 0.1258, 0.8029], ["Hf", 0.9124, 0.0202, 0.2792], ["O", 0.4055, 0.0011, 0.5812], ["N", 0.8554, 0.0077, 0.6051], ["O", 0.9657, 0.6016, 0.6604], ["O", 0.1699, 0.4739, 0.7168], ["Si", 0.0661, 0.1004, 0.4279], ["Hf", 0.3331, 0.4336, 0.6972], ["Hf", 0.9455, 0.4108, 0.6868], ["O", 0.9589, 0.9489, 0.4052], ["Hf", 0.341, 0.945, 0.2627], ["Si", 0.8736, 0.0825, 0.7476], ["O", 0.0694, 0.8641, 0.7141], ["O", 0.215, 0.5368, 0.8142], ["O", 0.2105, 0.2861, 0.754], ["O", 0.6004, 0.1452, 0.7425], ["O", 0.2184, 0.7463, 0.2571], ["O", 0.474, 0.0307, 0.4273], ["O", 0.7518, 0.9549, 0.3375], ["O", 0.1906, 0.4961, 0.4517], ["N", 0.4834, 0.8618, 0.2732], ["Hf", 0.8191, 0.8533, 0.5519], ["O", 0.7068, 0.8116, 0.6764], ["Si", 0.2219, 0.1676, 0.2362], ["N", 0.4867, 0.4927, 0.3981], ["N", 0.2521, 0.2745, 0.2903], ["O", 0.0253, 0.8858, 0.5254], ["O", 0.6297, 0.5632, 0.6469], ["Si", 0.627, 0.5061, 0.7834], ["Hf", 0.6362, 0.222, 0.4111], ["Hf", 0.7879, 0.5555, 0.6241], ["N", 0.0747, 0.9707, 0.8138], ["O", 0.2371, 0.7261, 0.6706], ["Si", 0.1401, 0.3231, 0.3128], ["Hf", 0.2975, 0.0121, 0.404], ["O", 0.3011, 0.7626, 0.4623], ["O", 0.5311, 0.4655, 0.8343], ["O", 0.4956, 0.8821, 0.6401], ["O", 0.7549, 0.696, 0.3952], ["Si", 0.0051, 0.7272, 0.5311], ["O", 0.0025, 0.4332, 0.3895], ["O", 0.9758, 0.4898, 0.7613], ["N", 0.544, 0.7633, 0.43], ["O", 0.7728, 0.0532, 0.2458], ["O", 0.9189, 0.8258, 0.6316], ["O", 0.7218, 0.9695, 0.7615], ["N", 0.9544, 0.0289, 0.707], ["O", 0.1221, 0.7617, 0.573], ["Si", 0.5964, 0.6866, 0.6401], ["Hf", 0.7825, 0.4831, 0.4988], ["N", 0.4324, 0.6277, 0.6605], ["Hf", 0.9764, 0.7898, 0.7779], ["O", 0.7701, 0.6498, 0.7803], ["Hf", 0.841, 0.1463, 0.4792], ["Hf", 0.9128, 0.4295, 0.3222], ["O", 0.6743, 0.3885, 0.7784], ["O", 0.7551, 0.2833, 0.4734], ["Hf", 0.3723, 0.5904, 0.4094], ["Hf", 0.3723, 0.3152, 0.3628], ["O", 0.6821, 0.1271, 0.8343], ["Hf", 0.1141, 0.7945, 0.6465], ["O", 0.2558, 0.0478, 0.2355], ["Si", 0.4079, 0.3966, 0.2603], ["O", 0.264, 0.2611, 0.6615], ["O", 0.9705, 0.029, 0.8941], ["Hf", 0.0853, 0.3517, 0.7878], ["O", 0.5555, 0.9264, 0.5375], ["Hf", 0.206, 0.6524, 0.7627], ["N", 0.3414, 0.1376, 0.7531], ["O", 0.907, 0.2216, 0.5455], ["Si", 0.6591, 0.2652, 0.619], ["O", 0.5452, 0.1316, 0.2615], ["N", 0.766, 0.3993, 0.2517], ["N", 0.7104, 0.2544, 0.3351], ["Hf", 0.9432, 0.7758, 0.3623], ["O", 0.6378, 0.737, 0.5812], ["N", 0.8027, 0.9495, 0.4879], ["Si", 0.3971, 0.754, 0.6764], ["O", 0.2367, 0.0095, 0.6497], ["O", 0.2642, 0.1171, 0.5629], ["Si", 0.6427, 0.5435, 0.4207], ["O", 0.3323, 0.9819, 0.3318], ["N", 0.2819, 0.6614, 0.3614], ["O", 0.6598, 0.5575, 0.4821], ["O", 0.4089, 0.5386, 0.2652], ["O", 0.6918, 0.0512, 0.4232], ["N", 0.8957, 0.2441, 0.7409], ["Si", 0.1717, 0.0289, 0.5156], ["N", 0.9867, 0.6254, 0.4795], ["Hf", 0.5487, 0.9668, 0.774], ["O", 0.1229, 0.816, 0.3934], ["O", 0.945, 0.2805, 0.6384], ["Hf", 0.7853, 0.2965, 0.7888], ["Si", 0.8502, 0.1556, 0.6007], ["N", 0.8447, 0.6473, 0.5544], ["Hf", 0.653, 0.0351, 0.2997], ["N", 0.1016, 0.441, 0.2837], ["Hf", 0.7398, 0.8864, 0.4136], ["N", 0.0024, 0.2089, 0.4297], ["N", 0.4928, 0.4307, 0.7388], ["O", 0.716, 0.385, 0.5729], ["Hf", 0.3072, 0.6529, 0.2883], ["O", 0.4571, 0.2187, 0.396], ["N", 0.407, 0.7864, 0.7406], ["O", 0.1176, 0.1168, 0.4866], ["O", 0.9394, 0.8668, 0.301], ["O", 0.9239, 0.5982, 0.3361], ["Hf", 0.2812, 0.0001, 0.8124], ["O", 0.1739, 0.2524, 0.8471], ["Si", 0.5364, 0.9821, 0.5914], ["Hf", 0.5343, 0.2699, 0.714], ["O", 0.254, 0.9885, 0.478], ["Si", 0.0978, 0.3708, 0.4123], ["N", 0.2173, 0.3847, 0.3698], ["N", 0.5145, 0.3579, 0.2955], ["O", 0.4147, 0.9441, 0.8266], ["O", 0.3528, 0.3019, 0.2079], ["O", 0.1342, 0.7675, 0.7967], ["O", 0.3509, 0.1585, 0.8556], ["Si", 0.6133, 0.2848, 0.2868], ["N", 0.495, 0.2198, 0.6358], ["Hf", 0.4978, 0.891, 0.4661], ["N", 0.6829, 0.1316, 0.6054], ["Hf", 0.1362, 0.6543, 0.4249], ["N", 0.9391, 0.3475, 0.8475], ["Si", 0.3546, 0.0975, 0.6068], ["O", 0.9944, 0.187, 0.3195], ["N", 0.7436, 0.3652, 0.6708], ["Si", 0.0511, 0.0914, 0.8414], ["Si", 0.8617, 0.9217, 0.6581], ["O", 0.2031, 0.1337, 0.394], ["H", 0.7708, 0.4876, 0.2417], ["H", 0.7752, 0.3583, 0.2183], ["H", 0.5209, 0.8488, 0.2392], ["H", 0.0794, 0.4179, 0.2458], ["H", 0.9889, 0.4418, 0.8628], ["H", 0.6198, 0.1216, 0.8603], ["H", 0.9623, 0.0912, 0.9168], ["H", 0.9088, 0.2792, 0.8763]]}, "structure_after_r2scan": {"lattice_angstrom": [[11.424, 0.0, 0.0], [-5.712, 9.894, 0.0], [0.0, 0.0, 26.245]], "sites_fractional": [["W", 0.166, 0.7458, 0.0571], ["Se", 0.8333, 0.4135, 0.9929], ["Se", 0.8339, 0.4122, 0.1197], ["W", 0.3352, 0.0802, 0.0567], ["Se", 0.9998, 0.7465, 0.9932], ["Se", 0.9998, 0.7458, 0.121], ["W", 0.1674, 0.2463, 0.0562], ["Se", 0.8308, 0.9099, 0.9946], ["Se", 0.833, 0.9123, 0.1215], ["W", 0.3329, 0.5808, 0.0557], ["Se", 0.999, 0.2451, 0.9934], ["Se", 0.001, 0.2466, 0.1202], ["W", 0.5003, 0.9126, 0.0571], ["Se", 0.1659, 0.5806, 0.9924], ["Se", 0.1666, 0.579, 0.1204], ["W", 0.4998, 0.4121, 0.0564], ["Se", 0.1676, 0.0784, 0.9932], ["Se", 0.1681, 0.0798, 0.1193], ["W", 0.6654, 0.7449, 0.0579], ["Se", 0.3338, 0.4132, 0.9923], ["Se", 0.3331, 0.4159, 0.1186], ["W", 0.8325, 0.0783, 0.0574], ["Se", 0.5016, 0.7472, 0.9931], ["Se", 0.4979, 0.7451, 0.1209], ["W", 0.6664, 0.2455, 0.0562], ["Se", 0.3335, 0.9123, 0.9934], ["Se", 0.3336, 0.913, 0.1209], ["W", 0.8334, 0.5799, 0.0569], ["Se", 0.5001, 0.2458, 0.9923], ["Se", 0.5017, 0.2465, 0.1202], ["W", 0.9996, 0.9121, 0.0572], ["Se", 0.6667, 0.5801, 0.9934], ["Se", 0.6655, 0.5772, 0.121], ["W", 0.0006, 0.4132, 0.0563], ["Se", 0.6667, 0.0783, 0.9931], ["Se", 0.6663, 0.0798, 0.1208], ["O", 0.6929, 0.4264, 0.4175], ["O", 0.0487, 0.0901, 0.2271], ["Hf", 0.1702, 0.0829, 0.7055], ["Hf", 0.3562, 0.2853, 0.8087], ["O", 0.9567, 0.1091, 0.8006], ["Hf", 0.8954, 0.0088, 0.2791], ["O", 0.4016, 0.985, 0.5788], ["N", 0.8511, 0.986, 0.6031], ["O", 0.9636, 0.5841, 0.6581], ["O", 0.1645, 0.4578, 0.7141], ["Si", 0.0642, 0.0912, 0.4263], ["Hf", 0.3307, 0.4171, 0.6951], ["Hf", 0.945, 0.3934, 0.684], ["O", 0.9548, 0.9399, 0.4038], ["Hf", 0.3355, 0.9304, 0.2687], ["Si", 0.87, 0.0649, 0.7456], ["O", 0.0748, 0.8538, 0.7148], ["O", 0.2116, 0.5211, 0.8113], ["O", 0.2094, 0.2721, 0.7515], ["O", 0.5961, 0.1292, 0.7394], ["O", 0.2066, 0.736, 0.2592], ["O", 0.4756, 0.0497, 0.4451], ["O", 0.738, 0.9444, 0.337], ["O", 0.1861, 0.4959, 0.4488], ["N", 0.4754, 0.8467, 0.2666], ["Hf", 0.8074, 0.8365, 0.5477], ["O", 0.703, 0.7926, 0.6747], ["Si", 0.2066, 0.1482, 0.2393], ["N", 0.4799, 0.4823, 0.3977], ["N", 0.243, 0.2646, 0.2894], ["O", 0.0137, 0.8753, 0.5265], ["O", 0.6247, 0.5444, 0.6452], ["Si", 0.6248, 0.4915, 0.7811], ["Hf", 0.6327, 0.2165, 0.4114], ["Hf", 0.7849, 0.5387, 0.6229], ["N", 0.0736, 0.9572, 0.8142], ["O", 0.2329, 0.7109, 0.669], ["Si", 0.1308, 0.3109, 0.3126], ["Hf", 0.3042, 0.0023, 0.4055], ["O", 0.3, 0.7746, 0.4489], ["O", 0.5314, 0.4492, 0.8325], ["O", 0.4932, 0.8696, 0.6404], ["O", 0.7473, 0.6874, 0.3932], ["Si", 0.0037, 0.7192, 0.5291], ["O", 0.996, 0.421, 0.3868], ["O", 0.9677, 0.4703, 0.7589], ["N", 0.5362, 0.7553, 0.4281], ["O", 0.7599, 0.0501, 0.2476], ["O", 0.9182, 0.8036, 0.6339], ["O", 0.7175, 0.9534, 0.7592], ["N", 0.9508, 0.0098, 0.7056], ["O", 0.1217, 0.7552, 0.5708], ["Si", 0.5911, 0.6682, 0.6388], ["Hf", 0.782, 0.4768, 0.4965], ["N", 0.4281, 0.6127, 0.6597], ["Hf", 0.975, 0.7771, 0.7775], ["O", 0.7691, 0.6349, 0.7791], ["Hf", 0.8374, 0.1395, 0.4769], ["Hf", 0.9047, 0.4189, 0.3207], ["O", 0.6714, 0.3736, 0.7742], ["O", 0.7654, 0.2835, 0.4707], ["Hf", 0.3676, 0.5834, 0.4068], ["Hf", 0.3673, 0.3054, 0.3612], ["O", 0.6819, 0.1139, 0.8314], ["Hf", 0.1074, 0.7792, 0.6451], ["O", 0.2393, 0.0296, 0.2498], ["Si", 0.3963, 0.379, 0.2571], ["O", 0.267, 0.2453, 0.6599], ["O", 0.9718, 0.0268, 0.8946], ["Hf", 0.0827, 0.3353, 0.7858], ["O", 0.5416, 0.8959, 0.5376], ["Hf", 0.2015, 0.6373, 0.7604], ["N", 0.3397, 0.1248, 0.7525], ["O", 0.9071, 0.2014, 0.5436], ["Si", 0.657, 0.2494, 0.6153], ["O", 0.5344, 0.1218, 0.259], ["N", 0.7579, 0.3877, 0.2508], ["N", 0.7008, 0.2449, 0.334], ["Hf", 0.9374, 0.7701, 0.3605], ["O", 0.6313, 0.718, 0.5798], ["N", 0.7923, 0.9389, 0.4853], ["Si", 0.3927, 0.7395, 0.6754], ["O", 0.2345, 0.995, 0.6478], ["O", 0.2607, 0.1016, 0.5604], ["Si", 0.6367, 0.5378, 0.4208], ["O", 0.383, 0.9641, 0.3397], ["N", 0.2781, 0.6462, 0.3552], ["O", 0.6652, 0.5629, 0.4815], ["O", 0.3989, 0.5219, 0.2581], ["O", 0.6793, 0.0409, 0.4223], ["N", 0.8938, 0.2273, 0.7389], ["Si", 0.1613, 0.0151, 0.5143], ["N", 0.9861, 0.6252, 0.4747], ["Hf", 0.5462, 0.9533, 0.7722], ["O", 0.1259, 0.8166, 0.3838], ["O", 0.9383, 0.2575, 0.6371], ["Hf", 0.7843, 0.2841, 0.7858], ["Si", 0.8455, 0.1342, 0.5984], ["N", 0.8451, 0.6321, 0.5536], ["Hf", 0.633, 0.02, 0.3004], ["N", 0.0897, 0.4244, 0.282], ["Hf", 0.7314, 0.8727, 0.4113], ["N", 0.0011, 0.2011, 0.4287], ["N", 0.4894, 0.4157, 0.7373], ["O", 0.714, 0.3708, 0.5698], ["Hf", 0.2988, 0.6379, 0.2825], ["O", 0.4532, 0.2052, 0.3886], ["N", 0.4019, 0.772, 0.7395], ["O", 0.1116, 0.1068, 0.4857], ["O", 0.9208, 0.8526, 0.2996], ["O", 0.9217, 0.5881, 0.3394], ["Hf", 0.2798, 0.9861, 0.8123], ["O", 0.1718, 0.2405, 0.8444], ["Si", 0.5305, 0.9634, 0.5901], ["Hf", 0.5312, 0.2548, 0.711], ["O", 0.2279, 0.9615, 0.4747], ["Si", 0.0939, 0.3641, 0.4115], ["N", 0.2113, 0.3736, 0.3691], ["N", 0.5058, 0.3471, 0.2928], ["O", 0.4133, 0.9306, 0.8254], ["O", 0.3357, 0.2741, 0.2068], ["O", 0.1284, 0.7497, 0.7963], ["O", 0.3473, 0.1447, 0.855], ["Si", 0.6045, 0.2733, 0.2856], ["N", 0.4933, 0.2047, 0.6325], ["Hf", 0.4963, 0.8885, 0.4656], ["N", 0.6791, 0.1136, 0.6009], ["Hf", 0.1293, 0.6511, 0.4169], ["N", 0.9346, 0.3336, 0.8456], ["Si", 0.3513, 0.0819, 0.6044], ["O", 0.9882, 0.1716, 0.3203], ["N", 0.7417, 0.3475, 0.6675], ["Si", 0.0499, 0.0791, 0.8405], ["Si", 0.8584, 0.9006, 0.6568], ["O", 0.2029, 0.1217, 0.394], ["H", 0.7608, 0.472, 0.2367], ["H", 0.7691, 0.3392, 0.2201], ["H", 0.5174, 0.8388, 0.2332], ["H", 0.0654, 0.3938, 0.2448], ["H", 0.9878, 0.4286, 0.8601], ["H", 0.6253, 0.1042, 0.86], ["H", 0.9621, 0.0922, 0.9143], ["H", 0.9039, 0.2671, 0.875]]}, "definitions": "The barrier for holes is the channel's valence edge less the insulator's, and that for electrons is the insulator's conduction edge less the channel's. By our own rule, the glass's valence edge passes over one filled level for every 20 anions, which in oxides usually puts it 0.2 to 0.7 eV under the highest, and with nitrogen can put it further. Its conduction edge passes over up to as many empty levels that are spread over fewer than ten atoms.", "run_times": ["r²SCAN and HSE06 on the channel in our DFT code, 2 runs (3 to 12 atoms): 24 to 45 s each on 16 vCPUs (AMD EPYC, Intel Xeon).", "melt, quench and vibrations of the glass with PET-MAD, 6 runs (110 atoms): 1,594 to 2,235 s each on 4 vCPUs (AMD EPYC).", "r²SCAN relaxation of the glass in our DFT code, 6 runs (110 atoms): 132 to 493 s each on 16 vCPUs (AMD EPYC, Intel Xeon).", "levels of the glass in our DFT code, once with HSE06 and twice with dielectric-dependent PBE0, 6 runs (110 atoms): 408 to 631 s each on 16 vCPUs (AMD EPYC, Intel Xeon).", "melt and quench of the film with PET-MAD, 16 runs (143 atoms): 850 to 3,036 s each on 4 vCPUs (AMD EPYC, Intel Xeon).", "relaxation of the sheet on the film with PET-MAD and D3, 16 runs (179 atoms): 401 to 699 s each on 4 vCPUs (AMD EPYC).", "r²SCAN+rVV10 relaxation of the stack in our DFT code, 16 runs (179 atoms): 106 to 358 s each on 16 vCPUs (AMD EPYC, Intel Xeon)."]}